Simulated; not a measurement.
{"formula": "C20H28N2O4", "space_group": "P-1", "property": "band gap under pressure", "method": {"name": "r²SCAN+rVV10, from cells of slightly less and more volume with the shape and atoms relaxed, at 0 K", "program": "dft", "known_error": "In our tests of r²SCAN on nine mostly stiff crystals without moments, the gap's dE/d ln V was on average 1.0 eV from the measured one and its dE/dP 7 meV per GPa, though a soft crystal's error per GPa can be many times that."}, "notes": ["Its molecules, chains or layers are only weakly bound to one another, so the modulus, and any slope per GPa, is rough.", "The remaining notes are on the crystal's structure and ground state.", "In a crystal of molecules, the gap in r²SCAN+rVV10 was typically 35 to 45% narrower than by G₀W₀ in our tests."], "values": {"gap_slope_with_pressure_meV_per_GPa": -138, "gap_slope_with_log_volume_eV": 2.21, "least_direct_gap_slope_with_log_volume_eV": 2.17, "hydrostatic_bulk_modulus_GPa": 16.0}, "structure": {"cell": {"a": 4.871, "b": 5.645, "c": 16.38, "alpha": 94.31, "beta": 88.6, "gamma": 96.63}, "sites": [["C", "2i", 0.0105, 0.2015, 0.2121], ["C", "2i", 0.0582, 0.409, 0.1761], ["C", "2i", 0.0854, 0.5864, 0.578], ["C", "2i", 0.0935, 0.2936, 0.4644], ["C", "2i", 0.0904, 0.2974, 0.9112], ["C", "2i", 0.1403, 0.5021, 0.8739], ["C", "2i", 0.1813, 0.378, 0.5428], ["C", "2i", 0.2093, 0.1085, 0.2648], ["C", "2i", 0.2884, 0.1991, 0.9633], ["C", "2i", 0.3845, 0.2466, 0.5838], ["H", "2i", 0.1102, 0.8072, 0.0974], ["H", "2i", 0.1518, 0.6591, 0.6383], ["H", "2i", 0.1876, 0.9059, 0.7955], ["H", "2i", 0.1667, 0.1328, 0.4352], ["H", "2i", 0.318, 0.0154, 0.9416], ["H", "2i", 0.2557, 0.5181, 0.185], ["H", "2i", 0.2096, 0.234, 0.7002], ["H", "2i", 0.3407, 0.6088, 0.8805], ["H", "2i", 0.2093, 0.191, 0.0264], ["H", "2i", 0.4537, 0.4772, 0.691], ["H", "2i", 0.3325, 0.0538, 0.5721], ["H", "2i", 0.4073, 0.7078, 0.441], ["H", "2i", 0.4404, 0.7942, 0.3069], ["H", "2i", 0.4893, 0.3071, 0.9646], ["O", "2i", 0.1371, 0.9011, 0.29], ["O", "2i", 0.4361, 0.2283, 0.2828], ["N", "2i", 0.3984, 0.2964, 0.6737]], "relaxed_in": "r²SCAN+rVV10", "starting_structure": "a measured one from the Crystallography Open Database"}, "ground_state": {"method": "r²SCAN+rVV10", "program": "dft", "energy_above_hull_meV_per_atom": 140, "band_gap_eV": 2.79, "magnetic_order": "none"}, "notes_on_the_results": {"notes": ["With 2% less and more volume (steps of 0.02 in ln V), and the shape and atoms relaxed, the pressure changes by +0.35 and −0.29 GPa, which is a bulk modulus of 16.0 GPa. Each 1% of volume changes a by 0.14%, b by 0.19% and c by 0.64%, and the angles too.", "The r²SCAN+rVV10 gap changes by −43 meV when squeezed and by +45 meV when stretched, so dE/d ln V is 2.21 eV and dE/dP is −138.1 meV per GPa.", "The least direct gap changes by −43 meV when squeezed and by +44 meV when stretched, so its dE/d ln V is 2.17 eV and its dE/dP is −136.0 meV per GPa.", "The remaining notes are on the crystal's structure and ground state.", "Its volume ends 7% smaller than in the measured structure from which it began. The calculation leaves out thermal and zero-point expansion."]}, "run_times": {"this_property": ["r²SCAN+rVV10 relaxation in a fixed cell, 11 runs (54 atoms, 96 k-points): from 28 s (1 step) to 2.5 min (11 steps) on 16 vCPUs, summing to 16 min.", "r²SCAN+rVV10 single point with band energies, 3 runs (54 atoms, 24 k-points): from 22 s (bands at 68 k-points) to 36 s (bands at 62 k-points) on 16 vCPUs (Intel Xeon), summing to 82 s.", "Together these used 4.7 vCPU-hours."]}}